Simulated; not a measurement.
{"formula": "BiGeTe3", "space_group": "C2/m", "property": "lattice thermal conductivity", "of": {"temperature_K": 600}, "method": {"name": "the phonons' Boltzmann equation with three-phonon, four-phonon and isotope scattering but none by electrons, and wave-like tunnelling between branches, on forces from r²SCAN+rVV10", "program": "The DFT code, phono3py 4.13 and FourPhonon 1.3, with our own scripts for the force constants", "known_error": "In our tests near 300 K, some in PBEsol, crystals that were too anharmonic for this method or had imaginary modes came out at 0.3 to 4 times the measured value."}, "notes": ["The crystal is taken as perfectly ordered, and any mixing of its elements on one kind of site, as in a solid solution, would usually lower the conductivity, and greatly if their masses differ widely.", "An element's sites are numbered in the order in which the structure lists them.", "The supercells' electrons are smeared by 0.2 eV, which weakens any anomaly that comes from the Fermi surface.", "Wavevectors q are in the reciprocal axes of the conventional cell.", "The vibrations are calculated without spin–orbit coupling, which can shift them with such heavy atoms."], "caution": "Some of these results are doubtful; see the notes after them.", "values": {"conductivity_W_per_m_K": null}, "structure": {"cell": {"a": 24.239, "b": 4.328, "c": 6.132, "beta": 93.43}, "sites": [["Bi", "4i", 0.1145, 0, 0.1841], ["Ge", "4i", 0.3049, 0, 0.2999], ["Te", "4i", 0.1154, 0, 0.6958], ["Te", "4i", 0.2918, 0, 0.7552], ["Te", "4i", 0.4795, 0, 0.7852]], "relaxed_in": "r²SCAN+rVV10", "starting_structure": "a calculated one from the Alexandria database"}, "ground_state": {"method": "r²SCAN+rVV10", "program": "dft", "energy_above_hull_meV_per_atom": 86, "magnetic_order": "none"}, "notes_on_the_results": {"notes": ["The conductivity isn't settled, since in displacements as large as thermal motion's at 600 K the cubic forces are 34.5% of the harmonic ones, and we trust force constants of the lattice at rest only up to 30%. The fitted force constants give no imaginary phonon.", "Its phonons' widths are on average 9.9% of their frequencies, where we trust this perturbation theory only up to 8%. Without four-phonon scattering, whose calculated rates are unsure once they are so high, the mean width would be 6.5%. The solution itself came to 0.59 W/(m K), as a mean over directions. That and the figures below may be far off, and count as no values. In our tests, crystals that were too anharmonic mostly came out at 0.4 to 0.9 times their measured conductivities, but CuI at 4 times. The force constants were fitted to the forces in 142 randomly displaced supercells, without the long-range forces of Born charges, which need a gap.", "By direction, the solution came to 0.29 W/(m K) along a, 0.64 along b and 0.85 along c.", "In r²SCAN+rVV10 the crystal has no gap, or one of under 0.1 eV. Heat that electrons carry, which is most of a good metal's, is left out, and so is their scattering of phonons. In our test, InAs, InSb and black phosphorus, whose calculated gaps are under 0.1 eV, came within 13% of their measured conductivities. Cu, TiC and θ-TaN came within 15% of the lattice's part in published calculations that have that scattering, but W was 4 times as high. Al was about 2 to 3.5 times as high as published even without it. TiN, HfN, TaC and NbC, which were checked for their high values, were 4 to 9 times as high as published lattice parts.", "The heat capacity is 1.28 MJ/(m³ K). In displacements as large as classical thermal motion's, the cubic forces are 35% of the harmonic ones. The strongest bonds set that figure, which says little of a loosely held atom. Over all the modes, most of which carry little heat, the phonons' widths are on average 9.9% of their frequencies, and would be 6.5% without four-phonon scattering. Four-phonon collisions make 20% of the scattering of those that carry the heat.", "Half of the heat is carried by phonons below 33 cm⁻¹, and nine tenths below 105, in a spectrum that reaches 174. Half is carried by free paths of over 3.7 nm, in modes that hold 3.7% of the heat capacity. Half is carried by phonons that are faster than 1.3 km/s, and half by those that live longer than 2.9 ps. These medians follow whichever modes still carry the heat, so more scattering can raise them. Those figures are of the mean over directions. In the worst one, half of the heat is carried by modes that hold 0.28% of the heat capacity, and the carriers' velocities have a median component that way of 0.81 km/s, and their lifetimes a median of 6.0 ps. In the best, those are 3.5%, 1.2 km/s and 2.4 ps.", "By frequency, in steps of 20 cm⁻¹ from zero, the shares of the heat are 25, 35, 18, 8, 4, 4 and 5%, with 2% above 140. By branch, counted from the lowest at each wavevector, the first 6 carry 21, 16, 14, 10, 5 and 3%, and the other 24 together 31%.", "These are the 8 modes with the largest shares of the heat on this mesh of 990 wavevectors, each with its number of equivalent wavevectors, its frequency, speed and lifetime, and their joint share: branch 2 at q = (0, 0, 1/11), ×2, 6 cm⁻¹, 1.3 km/s, 88 ps, 1.7%; branch 1 at q = (0, 1/15, 0), ×2, 7 cm⁻¹, 1.3 km/s, 73 ps, 1.5%; branch 1 at q = (0, 0, 1/11), ×2, 6 cm⁻¹, 1.3 km/s, 70 ps, 1.4%; branch 3 at q = (0, 1/15, 0), ×2, 14 cm⁻¹, 2.8 km/s, 14 ps, 1.3%; branch 3 at q = (1/3, 0, 0), ×2, 12 cm⁻¹, 2.4 km/s, 21 ps, 1.3%; branch 1 at q = (1/3, 1/15, 0), ×4, 8 cm⁻¹, 1.2 km/s, 43 ps, 1.2%; branch 1 at q = (1/3, 0, 0), ×2, 4 cm⁻¹, 0.92 km/s, 100 ps, 0.9%; branch 2 at q = (1/3, 1/15, 0), ×4, 10 cm⁻¹, 1.5 km/s, 21 ps, 0.9%. The modes nearest Γ also stand for the longer waves that the mesh misses, so their shares, and those of the lowest frequencies, depend on the mesh. The four-phonon rates are sampled at random, so the lifetime and share of a mode that is scattered mostly that way can be far off.", "It would be 22% higher without four-phonon scattering, the same with one isotope of each element, and 2% lower by relaxation times, which treat every collision as resisting the flow. Tunnelling between modes gives 27% of it, or 0.16 W/(m K), which is left out of the shares of the heat above. Our own correction for the longest sound waves, which phono3py's mesh samples poorly, gives 5% of the conductivity. In grains of 100 nm, whose walls scatter every phonon, it is 0.55 W/(m K), or 93% as much. That includes 0.16 W/(m K) of tunnelling, which was calculated again with the walls' scattering added to the modes' widths. Of the heat in those grains, tunnelling aside, half is carried below 36 cm⁻¹ and nine tenths below 111, and the lowest three branches carry 46%. With tunnelling, the conductivity within such a grain is 0.26 W/(m K) along a, 0.59 along b and 0.80 along c. Tunnelling isn't calculated again for the mean values without four-phonon scattering and with one isotope of each element, but is held at 0.16 W/(m K).", "By the fitted force constants, the lowest optical mode at Γ is 20 cm⁻¹, moving the atoms mostly along c, with 51% of its kinetic energy on Bi and 40% on Te (25% on Te1); and the lowest mode of the waves that double the cell, at the zone-boundary point q = (1, 0, 0), is 10 cm⁻¹, moving the atoms mostly along c, with 52% of its kinetic energy on Te (27% on Te2 and 22% on Te1), 34% on Bi and 15% on Ge. Under 40 cm⁻¹ the fit can be off by tens of cm⁻¹, and can hide a weak instability. A mode can be low because its atoms are heavy, so these shares needn't show which atom is held most loosely.", "At 600 K its phonons are strongly damped. Heat then also shifts their frequencies, which is left out, and can change the value by a third or more.", "A separate calculation of its harmonic spectrum, by frozen waves, found no imaginary mode at its own wavevectors.", "The remaining notes are on the crystal's structure and ground state.", "The crystal lies 86 meV per atom above another structure of this formula, one built by analogy with a form of SnGeTe₃, in space group P-31m.", "The ground state's bands, in r²SCAN+rVV10, touch or overlap only slightly, and that functional can close a real gap.", "Spin–orbit coupling takes the ground state's density of states at the Fermi level from 0.05 to 0.08 per eV per atom."]}, "run_times": {"this_property": ["Drawing of randomly displaced supercells: 2 s on 4 vCPUs (AMD EPYC).", "r²SCAN+rVV10 single point, 146 runs: from 12 s (30 atoms, 24 k-points) to 2.4 min (50 atoms, 48 k-points) on 16 vCPUs, summing to 2.8 h.", "phono3py and FourPhonon, phonon Boltzmann transport with three-phonon scattering and randomly sampled four-phonon processes, after a fit of force constants to given forces (10 atoms, 990 three-phonon q-points): 5.0 min on 16 vCPUs (Intel Xeon).", "Together these used 46 vCPU-hours."]}}